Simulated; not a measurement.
{"formula": "KMoSbO5", "space_group": "P2_1/c", "property": "orbital make-up of the electronic states", "method": {"name": "r²SCAN, with Löwdin's projections of the states", "program": "our DFT code", "known_error": "In our tests on 61 crystals, our DFT code and VASP agreed within 0.05 eV on a centre and 1 point on a share nine times in ten, but another choice of orbitals often changes a share by 10 to 60% of itself, and typically moves a centre by 0.1 eV, or by 0.3 for an early metal's d and 0.7 for a metal's p."}, "notes": ["Our DFT code projects the states on free atoms' orbitals, made orthogonal by Löwdin's method, and our own script averages over energy, so counts and shares are approximate.", "A shell's centre is the mean energy of the middle 80% of its filled states, over all its element's atoms, and its marks are the means around their 10% and 90% points. Its count includes its share of the bonds, so a formally empty shell has one too.", "What a shell has below the lowest energy that is counted, as in the 2s bands of N, O and F, is left out, so its count can be short.", "Energies are from the valence-band top, and states are counted down to −12 eV, or −17 for K 3p and Sb 5s. A shell may have gaps between its marks, so its centre is a mean and needn't be a level. Weight in a distant band can pull a mark far out, and the centre too.", "The shares of the highest filled and the lowest empty state are means over any states that are degenerate with them. Those within 0.3 eV can differ, since a flatter band nearby can outweigh that state.", "The rest of the states lies in shells that aren't named, such as most elements' outer s, or in no orbital, as between the atoms. Most metals' empty p shells aren't projected on, so their neighbours' counts and shares take in part of that weight.", "These states are calculated without spin–orbit coupling, which would split Sb 5p.", "The remaining notes are on the crystal's structure and ground state.", "In a wide-gap oxide of Ti, V, Nb, Ta, Mo or W, the gap in r²SCAN is typically 0 to 15% below the measured edge of absorption, by our tests."], "values": {"filled_shells": {"K 3p": {"electrons_per_atom": 6.0, "centre_eV": -11.25, "lower_mark_eV": -11.4, "upper_mark_eV": -11.2}, "Mo 4d": {"electrons_per_atom": 3.4, "centre_eV": -4.04, "lower_mark_eV": -5.1, "upper_mark_eV": -3.0}, "Sb 5s": {"electrons_per_atom": 1.5, "centre_eV": -5.47, "lower_mark_eV": -8.9, "upper_mark_eV": -0.2}, "Sb 5p": {"electrons_per_atom": 1.5, "centre_eV": -3.19, "lower_mark_eV": -5.4, "upper_mark_eV": -0.2}, "O 2p": {"electrons_per_atom": 4.9, "centre_eV": -2.47, "lower_mark_eV": -4.9, "upper_mark_eV": -1.0}}, "shares_within_0.3_eV_of_the_valence_band_top_percent": {"O 2p": 57, "Sb 5s": 21, "Sb 5p": 17, "Mo 4d": 1, "the rest": 3}, "shares_within_0.3_eV_of_the_conduction_band_bottom_percent": {"Mo 4d": 50, "O 2p": 30, "Sb 5p": 11, "the rest": 9}, "shares_of_the_highest_filled_state_percent": {"O 2p": 57, "Sb 5s": 21, "Sb 5p": 18, "Mo 4d": 1, "the rest": 3}, "shares_of_the_lowest_empty_state_percent": {"Mo 4d": 48, "O 2p": 27, "Sb 5p": 16, "the rest": 9}}, "structure": {"cell": {"a": 9.209, "b": 11.311, "c": 5.721, "beta": 107.58}, "sites": [["K", "4e", 0.1108, 0.1463, 0.0437], ["Mo", "4e", 0.2128, 0.5885, 0.0679], ["Sb", "4e", 0.4655, 0.1645, 0.7849], ["O", "4e", 0.0592, 0.6507, 0.14], ["O", "4e", 0.1643, 0.5685, 0.7532], ["O", "4e", 0.2622, 0.0537, 0.7179], ["O", "4e", 0.3577, 0.2385, 0.4668], ["O", "4e", 0.3796, 0.6805, 0.1668]], "relaxed_in": "r²SCAN", "starting_structure": "a calculated one from the Materials Project"}, "ground_state": {"method": "r²SCAN", "program": "our DFT code", "energy_above_hull_meV_per_atom": 0, "magnetic_order": "none"}, "notes_on_the_results": {"notes": ["The highest energy at which K 3p holds most of the states is −11.14 eV, and the next band begins 2.05 eV above that."]}, "run_times": {"this_property": ["Our DFT code, r²SCAN single point with density of states (32 atoms, 45 k-points, 350-point k-mesh for the density of states): 91 s on 16 vCPUs (AMD EPYC)."]}}